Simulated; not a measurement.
{"formula": "YIrZn", "space_group": "P-62m", "property": "optical response and colour of a metal", "method": {"name": "r²SCAN", "program": "dft", "known_error": "In our tests on 21 metals, its reflectance near 633 nm missed the measured one by 4 percentage points in the median, but by 19 to 28 in copper, TiN and AuAl₂, and in an earlier test by 38 in VN."}, "notes": ["The spectrum is that of independent particles, without local fields or spin–orbit coupling. The free electrons' damping isn't calculated, but taken as 0.1 eV. The transitions between bands are smeared by 0.1 eV, and their lifetimes, which would smooth peaks and dips, are left out.", "A reflectance is a flat surface's at normal incidence, and the colour is that of its mirror reflection in daylight. They and ε are means over polarisations. The film is free-standing and has that mean ε, and the sunlight is AM1.5G. The sphere is far smaller than the wavelength, and a value for a range is a mean over photon energy. The dip is the lowest clear local minimum from 390 to 750 nm, and its place is only rough.", "The lowest plasmon is taken as the first energy at which ε₁ rises through zero with an ε₂ under 2, or under 5 if that zero is sharp. The strongest peak of energy loss can lie far higher. Over 8 eV ε₁ often grazes zero, so the plasmon can be many eV wide, and another zero could have counted. Its energy hasn't been tested against measurement."], "caution": "The crystal's structure or ground state is in some doubt; see the notes after the results.", "structure": {"cell": {"a": 7.068, "c": 3.928}, "sites": [["Y", "3f", 0.4074, 0, 0], ["Ir", "1a", 0, 0, 0], ["Ir", "2d", "1/3", "2/3", 0.5], ["Zn", "3g", 0.7555, 0, 0.5]], "relaxed_in": "r²SCAN", "starting_structure": "a calculated one from the Open Quantum Materials Database"}, "values": {"unscreened_plasma_energy_of_free_electrons_eV": 3.68, "least_unscreened_plasma_energy_over_polarisations_eV": 3.56, "polarisation_of_plasmon_and_onset": "none, as they are those of the mean ε", "lowest_plasmon_eV": 14.03, "interband_onset_eV": null, "reflectance_percent": {"450 nm": 57, "550 nm": 56, "633 nm": 58, "650 nm": 59}, "permittivity_at_633_nm": {"ε1": -2.8, "ε2": 23}, "dip_in_reflectance": {"wavelength_nm": 390, "reflectance_percent": 53}, "interband_ε2": {"0.5 eV": 36, "0.75 eV": 45, "1 eV": 34, "1.25 eV": 41, "1.5 eV": 37, "2 eV": 23, "3 eV": 15, "5 eV": 6.6}, "plasmonic_quality_−ε1/ε2_at_633_nm": 0.12, "colour_CIELAB": {"L*": 80, "a*": 2, "b*": 0, "C*": 2}, "sunlight_absorbed_by_an_opaque_piece_percent": 39, "daylight_through_a_10_nm_film_percent": 21, "width_of_hyperbolic_range_eV": 0.0, "absorption_of_a_small_sphere_in_water_um2_per_um3": {"400 to 700 nm": 14, "700 to 1350 nm": 3.8}, "mean_interband_ε2_from_800_to_2500_nm": 40}, "ground_state": {"method": "r²SCAN", "program": "dft", "energy_above_hull_meV_per_atom": 20, "magnetic_order": "none"}, "notes_on_the_results": {"notes": ["The free electrons' plasma energy is 3.68 eV (3.6 across c and 3.9 along c). The mean ε₁ first rises through zero at 0.55 eV, but with an ε₂ of 48 that is too damped to count as a plasmon. The lowest zero that is sharp, or has little loss, is the plasmon at 14.03 eV.", "Up to 8 eV, the mean ε₂ of the transitions between bands has local peaks of 42 at 1.3 eV and 7.3 at 5.2 eV. It is already over 1 at 0.3 eV, the lowest energy that is looked at, so no onset is given. A clear window, in which it stays under 1 just above the plasmon, is looked for only where the plasmon lies under 5 eV.", "At 633 nm, depending on the polarisation, it reflects 60% across c and 56% along c, a contrast of 3 points by the unrounded values.", "Between 0.5 and 5 eV, a small sphere of it in water absorbs with its most prominent peak at 4.36 eV, where its cross-section for each volume is 77 μm² per μm³ and ε is −2.7 + 5.9i. The sphere's plasmon needs ε₁ near −3.5 and a small ε₂.", "From 0.49 eV to 0.95 eV, ε₁ is negative for one polarisation and positive for another, and that is the widest of several such stretches. But to count as hyperbolic it has to be larger in size than ε₂ in both, and no such range is 0.05 eV wide. Within that stretch it comes nearest at 0.88 eV, where ε is 10 + 43i across c and −7.7 + 31i along c.", "The remaining notes are on the crystal's structure and ground state.", "The crystal lies 20 meV per atom above another structure of this formula, one built by analogy with a form of YRhZn, in space group Pnma."]}, "run_times": {"this_property": ["r²SCAN single point with independent-particle optics (9 atoms, 396 k-points, 141 bands, k·p interpolation between the k-points): 2.0 min on 4 vCPUs (Intel Xeon)."]}}